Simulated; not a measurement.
{"formula": "Pt6ZnAl", "space_group": "P4/mmm", "property": "Bader charges", "method": {"name": "r²SCAN, with Bader's analysis of the density", "program": "our DFT code", "known_error": "In our tests on over 100 crystals, our DFT code's and VASP's mean charges of an element differed by 0.01 e in the median, and by about 0.3 e at most, in perchlorates, where our DFT code's match a calculation with all the electrons."}, "notes": ["Sites are numbered by element in the order of the structure's list, and are given only where an element's atoms differ by 0.05 e or more.", "A Bader charge is not an oxidation state: in a salt it's usually smaller, and in an alloy it also counts how the atoms share the space.", "Our own script averages the atoms' charges, and gives any maximum of the density on a bond between two like atoms of a non-metal or metalloid to those atoms.", "Electrons between the atoms, as in an electride, count as an atom's unless the density has a maximum there.", "The values leave out spin–orbit coupling."], "values": {"mean_charges_e": {"Pt": -0.5, "Zn": 0.79, "Al": 2.21}, "charges_of_unlike_sites_e": {"Pt1": -0.3, "Pt2": -0.66, "Pt3": -0.51}, "mean_basin_volumes_Å3": {"Pt": 17.2, "Zn": 9.8, "Al": 4.9}}, "structure": {"cell": {"a": 3.895, "c": 7.773}, "sites": [["Pt", "1a", 0, 0, 0], ["Pt", "1b", 0, 0, 0.5], ["Pt", "4i", 0, 0.5, 0.2528], ["Zn", "1c", 0.5, 0.5, 0], ["Al", "1d", 0.5, 0.5, 0.5]], "relaxed_in": "r²SCAN", "starting_structure": "a calculated one from the Alexandria database"}, "ground_state": {"method": "r²SCAN", "program": "our DFT code", "energy_above_hull_meV_per_atom": 7, "magnetic_order": "none"}, "run_times": {"this_property": ["Our DFT code, r²SCAN single point with Bader charges (8 atoms, 810 k-points): 24 s on 4 vCPUs (AMD EPYC)."]}}